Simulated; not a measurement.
{"series": "cyclo[C(CH2CH3)(O)CHCHCHCH]* → CH3CH2C(O)CHCHCHCH*, on the clean faces of conductors", "what_changes": "the face", "about": "These values are gathered from the members' own records, and the series may have further members that aren't given here. A pair of members is compared in the methods that have both. The methods disagree on it if two put it in opposite orders, each by more than any stated margin, and it's otherwise too close to tell if one is within that margin. Signs are counted likewise. A percentage is null where the mean size is within the margin. Agreement between methods doesn't show that they're right.", "quantities": [{"quantity": "the reaction's energy, in eV", "methods_and_checks": ["Plane-wave PAW DFT. rev-vdW-DF2 made the structures and vibrations, from starts that learned potentials proposed, and r²SCAN+rVV10, optB88-vdW and RPBE are single points on those structures. optB88-vdW is close kin to rev-vdW-DF2, so their agreement shows little, and RPBE has no dispersion, so it binds large fragments too weakly. A star marks what is adsorbed. Each fragment is alone in its cell on a clean face, where a film that grows is crowded and rough. Energies are electronic, with no zero-point energy unless they say so. Against 9 binding energies of H, O and small molecules on Ru, Rh and Ir, derived from measurements, the mean absolute error was 0.33 eV (29% of the mean size) in rev-vdW-DF2, 0.49 (43%) in r²SCAN+rVV10, 0.33 (29%) in optB88-vdW and 0.29 (25%) in RPBE. In rev-vdW-DF2, all of them were too strong. RPBE's error is mostly that of NH₃ and two alkanes, which it binds too weakly or not at all. In rev-vdW-DF2, 7 differences between them of over 0.2 eV (0.61 on average) were 25% off, and 100% had the right sign. So rev-vdW-DF2 missed our pass mark (0.2 eV and 25%, with differences under 50% off and 85% right in sign). Trends between faces are barely tested. No measured case had a halogen, a precursor or a large ligand, or was on Mo or a compound."], "members": [{"member": "Co(0001)", "rev-vdW-DF2": -0.19, "r²SCAN+rVV10": 0.3, "optB88-vdW": -0.19, "RPBE": -0.03}, {"member": "Ir(111)", "rev-vdW-DF2": -0.16, "r²SCAN+rVV10": -0.29, "optB88-vdW": -0.16, "RPBE": -0.16}, {"member": "Mo(110)", "rev-vdW-DF2": -0.41, "r²SCAN+rVV10": -0.57, "optB88-vdW": -0.38, "RPBE": -0.3}, {"member": "Ni(111)", "rev-vdW-DF2": -0.26, "r²SCAN+rVV10": -0.34, "optB88-vdW": -0.23, "RPBE": -0.07}, {"member": "Rh(111)", "rev-vdW-DF2": -0.42, "r²SCAN+rVV10": -0.58, "optB88-vdW": -0.4, "RPBE": -0.28}, {"member": "Ru(0001)", "rev-vdW-DF2": -0.58, "r²SCAN+rVV10": -0.76, "optB88-vdW": -0.51, "RPBE": -0.43}], "agreement": {"margin": 0.05, "all methods but RPBE": {"on_each_member's_sign": {"agree": 5, "disagree": 1}, "on_each_pair's_order": {"agree": 11, "disagree": 0, "too_close_to_tell": 4}}, "all methods": {"on_each_member's_sign": {"agree": 5, "disagree": 1}, "on_each_pair's_order": {"agree": 11, "disagree": 1, "too_close_to_tell": 3}}, "r²SCAN+rVV10 against rev-vdW-DF2": {"on_each_member's_sign": {"agree": 5, "disagree": 1}, "on_each_pair's_order": {"agree": 12, "disagree": 0, "too_close_to_tell": 3}, "mean_difference": -0.0367, "mean_absolute_difference_as_percent_of_the_mean_size": 59.4, "mean_absolute_difference_in_changes_between_members_as_percent_of_their_mean_size": 123.1}, "optB88-vdW against rev-vdW-DF2": {"on_each_member's_sign": {"agree": 6, "disagree": 0}, "on_each_pair's_order": {"agree": 12, "disagree": 0, "too_close_to_tell": 3}, "mean_difference": 0.025, "mean_absolute_difference_as_percent_of_the_mean_size": 7.4, "mean_absolute_difference_in_changes_between_members_as_percent_of_their_mean_size": 15.3}, "RPBE against rev-vdW-DF2": {"on_each_member's_sign": {"agree": 5, "disagree": 0, "too_close_to_tell": 1}, "on_each_pair's_order": {"agree": 11, "disagree": 1, "too_close_to_tell": 3}, "mean_difference": 0.125, "mean_absolute_difference_as_percent_of_the_mean_size": 37.1, "mean_absolute_difference_in_changes_between_members_as_percent_of_their_mean_size": 37.8}}}, {"quantity": "the barrier, as the rise from the reactants to the highest of them, the top and the products, in eV", "methods_and_checks": ["Plane-wave PAW DFT. rev-vdW-DF2 made the structures and vibrations, from starts that learned potentials proposed, and r²SCAN+rVV10, optB88-vdW and RPBE are single points on those structures. optB88-vdW is close kin to rev-vdW-DF2, so their agreement shows little, and RPBE has no dispersion, so it binds large fragments too weakly. A star marks what is adsorbed. Each fragment is alone in its cell on a clean face, where a film that grows is crowded and rough. Energies are electronic, with no zero-point energy unless they say so. Against 15 barriers of small molecules on Ru, Rh, Ir and NiAl, derived from measurements (three are those of functionals that match molecular beams, one of them RPBE), the mean absolute error was 0.41 eV (46% of the mean size) in rev-vdW-DF2, 0.50 (55%) in r²SCAN+rVV10, 0.35 (39%) in optB88-vdW and 0.16 (18%) in RPBE. On average rev-vdW-DF2 put the 7 from the gas 0.56 eV (77%) too low, the 5 splittings on the surface 0.29 eV (31%) too low and the 3 recombinations 0.28 eV (22%) too high. In rev-vdW-DF2, 29 differences between them of over 0.2 eV (0.87 on average) were 58% off, and 86% had the right sign. So rev-vdW-DF2 missed our pass mark (0.2 eV and 25%, with differences under 50% off and 85% right in sign). RPBE met it. Trends between faces are barely tested. No measured case had a halogen, a precursor or a large ligand, or was on Mo or a silicide."], "members": [{"member": "Co(0001)", "rev-vdW-DF2": 0.4, "r²SCAN+rVV10": 0.64, "optB88-vdW": 0.42, "RPBE": 0.54}, {"member": "Ir(111)", "rev-vdW-DF2": 0.74, "r²SCAN+rVV10": 0.74, "optB88-vdW": 0.74, "RPBE": 0.75}, {"member": "Mo(110)", "rev-vdW-DF2": 0.62, "r²SCAN+rVV10": 0.58, "optB88-vdW": 0.69, "RPBE": 0.82}, {"member": "Ni(111)", "rev-vdW-DF2": 0.53, "r²SCAN+rVV10": 0.47, "optB88-vdW": 0.59, "RPBE": 0.73}, {"member": "Rh(111)", "rev-vdW-DF2": 0.63, "r²SCAN+rVV10": 0.63, "optB88-vdW": 0.62, "RPBE": 0.66}, {"member": "Ru(0001)", "rev-vdW-DF2": 0.6, "r²SCAN+rVV10": 0.57, "optB88-vdW": 0.64, "RPBE": 0.72}], "agreement": {"margin": 0.05, "all methods but RPBE": {"on_each_member's_sign": {"agree": 6, "disagree": 0}, "on_each_pair's_order": {"agree": 5, "disagree": 3, "too_close_to_tell": 7}}, "all methods": {"on_each_member's_sign": {"agree": 6, "disagree": 0}, "on_each_pair's_order": {"agree": 3, "disagree": 6, "too_close_to_tell": 6}}, "r²SCAN+rVV10 against rev-vdW-DF2": {"on_each_member's_sign": {"agree": 6, "disagree": 0}, "on_each_pair's_order": {"agree": 8, "disagree": 3, "too_close_to_tell": 4}, "mean_difference": 0.0183, "mean_absolute_difference_as_percent_of_the_mean_size": 10.5, "mean_absolute_difference_in_changes_between_members_as_percent_of_their_mean_size": 81.7}, "optB88-vdW against rev-vdW-DF2": {"on_each_member's_sign": {"agree": 6, "disagree": 0}, "on_each_pair's_order": {"agree": 9, "disagree": 0, "too_close_to_tell": 6}, "mean_difference": 0.03, "mean_absolute_difference_as_percent_of_the_mean_size": 5.7, "mean_absolute_difference_in_changes_between_members_as_percent_of_their_mean_size": 29.7}, "RPBE against rev-vdW-DF2": {"on_each_member's_sign": {"agree": 6, "disagree": 0}, "on_each_pair's_order": {"agree": 7, "disagree": 2, "too_close_to_tell": 6}, "mean_difference": 0.117, "mean_absolute_difference_as_percent_of_the_mean_size": 19.9, "mean_absolute_difference_in_changes_between_members_as_percent_of_their_mean_size": 73.3}}}]}